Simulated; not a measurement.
{"material": "amorphous C₆₀B₄₀ at 2.356 g/cm³", "nominal_atomic_percent": {"B": 40.0, "C": 60.0}, "how_its_cells_were_made": "Learned potentials (NEPs) cooled 6 melts of about 100 atoms (starting temperature 3600 to 3900 K) at 8 to 34 K/ps, at the stated density. Of several coolings of each, the amorphous one of lowest energy was annealed by the learned potential PET-MAD. The amorphous ones were 6 from NEP89. VASP, in r²SCAN+rVV10 without spin, then relaxed each glass's atoms at 0 K. Springs hindered gas molecules from forming while it was hot. The density is an input. So fast a quench leaves far more dangling bonds than a real film has, and the composition may really crystallise or unmix.", "cell": "Number 6 of 6. One cell's values scatter about the glass's.", "atoms_in_the_cell": {"B": 40, "C": 60}, "structure": {"method": "A learned potential's quench, last relaxed in r²SCAN+rVV10 by our DFT code.", "cubic_cell_side_angstrom": 9.332, "positions_angstrom": {"B": [[4.03, 8.82, 0.98], [2.27, 0.32, 4.33], [2.11, 5.21, 0.31], [0.16, 1.7, 8.64], [0.45, 5.03, 0.72], [5.16, 7.28, 3.1], [6.77, 5.24, 5.61], [4.43, 4.13, 6.28], [6.7, 2.42, 8.99], [8.31, 3.21, 8.38], [7.13, 0.53, 0.48], [8.21, 2.16, 0.54], [2.94, 2.64, 3.33], [1.62, 3.66, 3.41], [4.42, 4.02, 0.52], [4.36, 0.72, 2.74], [6.25, 0.98, 4.07], [1.53, 2.51, 5.73], [5.56, 0.27, 7.51], [6.9, 6.48, 2.61], [3.52, 8.94, 8.57], [0.26, 0.72, 1.83], [6.04, 2.89, 2.12], [1.35, 5.73, 5.17], [0.33, 3.65, 2.28], [5.02, 1.63, 0.02], [1.67, 6.87, 9.0], [9.25, 5.42, 7.57], [7.8, 5.44, 0.53], [3.75, 1.41, 5.87], [3.34, 6.44, 9.32], [0.44, 5.09, 3.58], [9.26, 4.38, 5.25], [1.43, 0.14, 6.71], [8.83, 9.02, 8.61], [4.96, 6.67, 5.67], [7.28, 3.47, 4.37], [7.47, 8.71, 4.18], [8.75, 2.03, 4.18], [2.23, 8.42, 1.64]], "C": [[0.08, 0.59, 7.46], [4.91, 4.68, 3.93], [7.58, 5.08, 2.09], [2.78, 1.09, 3.03], [6.85, 7.28, 4.04], [1.63, 3.57, 6.89], [4.56, 7.08, 7.09], [7.75, 4.15, 5.9], [7.35, 0.3, 2.98], [7.62, 6.99, 0.32], [7.09, 7.56, 1.46], [3.71, 0.9, 0.15], [8.43, 2.67, 2.08], [5.09, 5.16, 5.32], [2.17, 3.18, 8.21], [4.25, 2.83, 5.43], [7.74, 1.82, 6.15], [8.78, 0.63, 0.5], [1.48, 7.94, 6.6], [2.01, 5.21, 3.85], [7.25, 3.7, 2.71], [4.15, 6.1, 8.01], [5.42, 9.16, 4.98], [1.57, 7.31, 5.35], [2.22, 1.09, 5.76], [2.38, 6.15, 2.83], [0.95, 4.79, 6.54], [1.93, 8.12, 4.21], [8.56, 1.24, 2.88], [1.83, 0.65, 1.77], [4.44, 3.13, 3.98], [4.75, 0.21, 6.23], [2.87, 7.9, 0.23], [7.37, 6.58, 5.24], [0.54, 3.01, 4.64], [0.9, 7.21, 7.7], [8.1, 8.77, 5.6], [5.08, 8.66, 2.1], [4.96, 5.61, 2.86], [2.94, 5.55, 1.61], [1.63, 2.14, 8.98], [8.4, 0.59, 6.4], [3.19, 4.09, 8.74], [6.66, 9.0, 1.74], [5.23, 1.96, 3.08], [5.53, 2.99, 0.6], [7.17, 2.03, 4.84], [4.37, 8.5, 7.33], [2.18, 7.55, 2.93], [7.86, 3.03, 6.9], [5.33, 7.75, 4.63], [8.75, 6.88, 7.36], [9.12, 5.19, 2.15], [6.25, 0.96, 8.59], [3.99, 4.73, 7.66], [8.23, 7.64, 8.54], [8.75, 4.67, 8.87], [8.17, 7.4, 6.05], [4.25, 5.14, 1.62], [2.37, 1.36, 0.55]]}}, "density": {"method": "It's an input.", "g_per_cm3": 2.36}, "pressure": {"method": "The static pressure at that density, in r²SCAN+rVV10 by our DFT code.", "known_error": "It was within 1.5 GPa of VASP's in 19 films. It depends on the quench, and isn't a prediction of a deposited film's stress.", "gpa": -2.7}, "thermal_conductivity": {"method": "Calculated by the harmonic theory of Allen and Feldman, in r²SCAN+rVV10 without spin, by our plane-wave PAW DFT code. That relaxed the cell's atoms again at its volume, to 0.003 eV/Å, and found its force constants by perturbation theory, at 500 eV and the k-point (¼, ¼, ¼). They were interpolated to 4×4×4 wavevectors. The long-ranged forces of the Born charges are left out in this cell, where the filled and empty levels at that k-point, which may be a defect's, lie within 0.5 eV, and the levels there are smeared by 0.05 eV. A mode's diffusivity sums its couplings to the others by the heat flux, and we gave that sum's delta function a Gaussian's standard deviation of 2.4 meV, which is four spacings of the lower half of the modes. The modes have Bose–Einstein statistics, and the structure is frozen at every temperature. Anharmonicity, the long free paths of sound waves, any electrons' heat and a film's interfaces are left out.", "known_error": "It failed its check, and can read far too low. For 17 films of silicon nitride, silicon and carbon at room temperature, it gave a median 0.7 of the measured value, and 0.4 to 1.0 for eight in ten. It told them apart no better than one constant does. Hydrogenated silicon came out at a third of the measured value, and a bulk diamond-like carbon at under a tenth. Three carbon films read 0.8 to 1.5 at room temperature, and 0.4 to 0.9 at 100 K.", "cautions": ["Some of these results are doubtful; see the notes after them."], "at_300_k_w_per_m_k": 1.81, "along_x_y_and_z_at_300_k_w_per_m_k": [1.15, 2.15, 2.12], "by_temperature_w_per_m_k": {"100 K": 0.475, "150 K": 0.864, "200 K": 1.23, "250 K": 1.55, "300 K": 1.81, "400 K": 2.17, "500 K": 2.4, "600 K": 2.55}, "notes_on_the_results": {"cautions": ["In this cell, halving or doubling the Gaussian changes the value at 100 K by 22%."]}}, "run_times": ["r²SCAN+rVV10 relaxation, perturbation theory and Allen–Feldman sums in our DFT code (100 atoms): 318 s on 16 vCPUs (AMD EPYC)."]}